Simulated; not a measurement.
{"formula": "K2UO4", "space_group": "I4/mmm", "property": "Seebeck coefficient against doping and temperature", "of": {"carriers": "electrons"}, "method": {"name": "Boltzmann equation at a constant relaxation time, on HSE06's bands with spin–orbit coupling, as our own script fitted them to its levels and r²SCAN's", "program": "The DFT code and BoltzTraP2 26.3.1", "known_error": "In our only tests with gaps over 1 eV in r²SCAN, on three oxides and TiCoSb, whose gaps reach 2.2 eV, it fell short of all 14 measured coefficients, typically by a third."}, "notes": ["BoltzTraP2 interpolated the bands from 141 k-points that symmetry leaves distinct, and misses further points near the edges by about 1 meV.", "Each mass is that of one parabolic band with as many electrons and the same conductivity or Seebeck coefficient.", "While one sign of carrier conducts, the coefficient depends on how the relaxation time changes with energy, and not on its length. The second set of values has scattering in proportion to the density of states, which in doped crystals missed measurements by more, nearly always falling short, and sometimes had the wrong sign.", "Doping only moves the Fermi level in the static crystal's bands, which is crude at 10²¹ per cm³. Phonon drag and polarons are left out, and whether the crystal can be so doped or so heated isn't calculated.", "The remaining notes are on the crystal's structure and ground state.", "Where empty 5f levels set the gap, that in r²SCAN can be far narrower than a hybrid functional's, and we haven't tested it against measurement.", "With spin–orbit coupling a gap in r²SCAN is usually too narrow, so it needn't be nearer the real one than the gap without."], "caution": "Some of these results are doubtful; see the notes after them.", "structure": {"cell": {"a": 4.34, "c": 13.2}, "sites": [["K", "4e", 0, 0, 0.3491], ["U", "2a", 0, 0, 0], ["O", "4c", 0, 0.5, 0], ["O", "4e", 0, 0, 0.146]], "relaxed_in": "r²SCAN", "starting_structure": "a measured one from the Crystallography Open Database"}, "values": {"net_doping_per_cm3": [1e+18, 1e+19, 1e+20, 1e+21], "seebeck_coefficient_microvolt_per_K": {"300 K": [-622, -424, -225, -55], "600 K": [-695, -497, -300, -125], "900 K": [-757, -559, -362, -179]}, "seebeck_coefficient_with_scattering_by_density_of_states_microvolt_per_K": {"300 K": [-609, -410, -211, -10], "600 K": [-657, -458, -259, -59], "900 K": [-701, -503, -304, -111]}, "seebeck_coefficient_by_axis_microvolt_per_K": {"a": {"300 K": [-622, -424, -225, -55], "600 K": [-695, -497, -300, -125], "900 K": [-757, -559, -362, -179]}, "c": {"300 K": [-580, -383, -203, -161], "600 K": [-796, -599, -409, -246], "900 K": [-883, -685, -488, -296]}}, "conductivity_over_relaxation_time_1e18_per_ohm_m_s": {"300 K": [0.015, 0.15, 1.5, 11], "600 K": [0.012, 0.12, 1.1, 9.0], "900 K": [0.0086, 0.085, 0.84, 7.1]}, "conductivity_over_relaxation_time_by_axis_1e18_per_ohm_m_s": {"a": {"300 K": [0.022, 0.22, 2.2, 17], "600 K": [0.018, 0.17, 1.7, 14], "900 K": [0.013, 0.13, 1.3, 11]}, "c": {"300 K": [1.1e-06, 1.1e-05, 9e-05, 0.001], "600 K": [1.1e-06, 1.1e-05, 0.00011, 0.0013], "900 K": [1.4e-06, 1.4e-05, 0.00014, 0.0015]}}, "fermi_level_above_the_conduction_band_bottom_eV": {"300 K": [-0.14, -0.08, -0.01, 0.11], "600 K": [-0.32, -0.2, -0.08, 0.08], "900 K": [-0.53, -0.35, -0.17, 0.03]}, "conductivity_mass_in_electron_masses": {"300 K": [1.9, 1.9, 1.9, 2.5], "600 K": [2.4, 2.4, 2.5, 3.1], "900 K": [3.3, 3.3, 3.4, 4.0]}, "seebeck_mass_in_electron_masses": {"300 K": [2.7, 2.7, 2.6, 1.9], "600 K": [2.4, 2.4, 2.4, 2.4], "900 K": [2.6, 2.6, 2.6, 2.7]}, "highest_power_factor_over_relaxation_time_1e10_W_per_m_K2_s": {"300 K": 7.9, "600 K": 15, "900 K": 23}, "doping_at_that_power_factor_per_cm3": {"300 K": 2e+20, "600 K": 5e+20, "900 K": 1e+21}, "seebeck_coefficient_at_that_power_factor_microvolt_per_K": {"300 K": -173, "600 K": -170, "900 K": -179}, "gap_of_these_bands_eV": 3.2}, "ground_state": {"method": "r²SCAN", "program": "dft", "energy_above_hull_meV_per_atom": 0, "magnetic_order": "none"}, "notes_on_the_results": {"notes": ["The bands are r²SCAN's, corrected by a fit to HSE06's own levels at 48 k-points. Near the edges the fit misses a point that is left out of it by about 6 meV, on average.", "The bands have a gap of 3.20 eV, against a gap of 1.67 eV in r²SCAN with spin–orbit coupling. HSE06 places f bands only roughly, so these results would be unreliable if the narrow f bands of U lay near a band edge, which this calculation doesn't tell.", "Within 0.3 eV of their bottom, the conduction bands have minima at the zone-boundary point k = (0.5, 0.5, 0) (one valley) and at the zone-boundary point k = (0.5, 0.5, 0) (one valley, 0.17 eV higher). Here k is in the reciprocal axes of the conventional cell. Valleys with a barrier of under 15 meV between them count as one.", "The values without an axis are for grains of all orientations side by side. It can conduct under 5% as well along c as it does at best, so the coefficient there is of little use.", "The highest power factor is sought among the dopings of 10¹⁷ to 10²¹ per cm³ that give the coefficient the carriers' own sign, and leave the Fermi level within 0.5 eV of the gap. At 900 K it is still rising at one of those limits."]}, "run_times": {"this_property": ["r²SCAN+SOC single point with band energies, 3 runs (7 atoms, 72 k-points): from 6 s (bands at 46 k-points) to 17 s (bands at 83 k-points) on 16 vCPUs, summing to 31 s.", "r²SCAN+SOC single point with band energies, 2 runs (7 atoms, 72 k-points): 7 s (bands at 12 k-points) and 8 s (bands at 14 k-points) on 4 vCPUs (AMD EPYC 9R45).", "Gaussian-process model of a hybrid's correction to the bands, 3 runs: 1 s each on 4 vCPUs (Intel Xeon), summing to 3 s.", "HSE06+SOC single point with band energies, 2 runs (7 atoms, 75 k-points, light settings): 3.9 min (bands at 20 k-points) and 6.2 min (bands at 16 k-points) on 16 vCPUs.", "BoltzTraP2, band interpolation and Boltzmann transport (7 atoms, 7 bands, 141 irreducible k-points): 6 s on 4 vCPUs (Intel Xeon).", "BoltzTraP2, band interpolation and search for valleys (7 atoms, 7 bands, 141 irreducible k-points): 4 s on 4 vCPUs (Intel Xeon).", "Together these used 2.8 vCPU-hours."]}}